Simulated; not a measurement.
{"material": "BaGeO₃/BiScO₃ on BiScO₃(001)", "family": "junctions of perovskite oxides", "design": {"substrate": "BiScO3", "face": "001", "first": "BaGeO3", "second": "BiScO3"}, "junction": "BaGeO₃/BiScO₃ on BiScO₃(001)", "structure": "perovskite", "substrate": "BiScO₃", "face": "(001)", "method": {"program": "dft", "version": "0.2.0 for most permittivities and relaxations of superlattices", "settings": "PAW at 520 eV. Each layer is relaxed in r²SCAN as a strained bulk crystal. Its band edges are those of a dielectric-dependent hybrid, which is PBE0 with its share of exact exchange set once to the inverse of the layer's electronic permittivity in r²SCAN. r²SCAN adds the shifts from a finer k-mesh and from spin–orbit coupling. The potentials at the atoms of an r²SCAN superlattice line up the two layers, whose middles are held while the interfaces relax, and the barriers are the mean of its two interfaces'."}, "check_against_measurements": {"summary": "The barrier for holes was compared with five measured junctions (Schafranek et al., 2011; Treske et al., 2015; Baniecki et al., 2017; Kim et al., 2019; Hoffmann et al., 2026), which are too few for a verdict. Two of the five are photoemission values that their authors think 0.3 and 0.4 eV too small, and two more junctions were left out since laboratories disagree. Its mean error was 0.58 eV in a value, more than the measured values' mean size of 0.34 eV, and 0.43 eV in a change between two junctions, which beats predicting no change (0.73 eV) only through one of the five. Two barriers calculated as 1.1 eV were measured as 0.16 and 0.30 eV, and one calculated as −0.54 eV as 0.15 eV. HSE06, which hadn't been chosen beforehand, did better on the same five, with 0.37 eV in a value and 0.16 eV in a change. The barrier for electrons did worse than predicting no change, with a mean error of 1.2 eV on six junctions, whose values were derived from valence offsets and gaps, or from tunnelling fits that their authors call underestimates (Kim et al., 2017 and 2019; Cho et al., 2021). Alloys and the gaps are unchecked.", "properties": {"barrier for holes": {"bar": "missed, with too few cases, an error in a change of 0.43 eV, against a bar of 0.35 and 0.73 for predicting no change, and an error in a value of 0.58 eV, against a bar of 0.17", "least_change_taken_as_resolved": "0.75 eV"}}, "failed": {"barrier for electrons": "an error in a change of 0.83 eV, against a bar of 0.13 and 0.27 for predicting no change"}}, "warnings": "An alloy is one small ordered cell, the interfaces are undoped, and the atoms don't vibrate. Whether a layer could be grown, or would relax its strain, separate or take another structure, is untested. Each bulk layer keeps a centre of inversion, so a ferroelectric is calculated unpolarised. The superlattice's free planes can polarise. In five junctions with a titanate, barring their moves in the plane changed the r²SCAN line-up by up to 0.05 eV. Relaxed in the DFT code's r²SCAN, eleven alloys' lattice constants lay from 0.1% below to 0.8% above the interpolated ones, so an alloy's strains can be out by that much. Two B cations in equal amounts are in rock-salt order, whose gap may be far from a random alloy's. The layers share an AO plane at one interface and a BO₂ plane at the other, and the barriers are the mean of the two. Those planes leave no charge even where the cations' valences differ, so any electron gas is left out.", "definitions": "The barrier for electrons is the second layer's conduction edge less the first's, and that for holes is the first's valence edge less the second's. Of the four methods, the last is the result, and the only one that the check against measurements speaks of. The substrate only sets the lattice in the plane. Strain is positive under tension, against a lattice that in an alloy is interpolated linearly between calculated ones.", "barriers_from_the_first_layer_into_the_second_eV": {"r²SCAN": {"electrons": 2.881, "holes": -0.358}, "HSE06": {"electrons": 2.925, "holes": -0.77}, "dielectric-dependent hybrid": {"electrons": 2.871, "holes": -0.79}, "that hybrid with spin–orbit coupling": {"electrons": 2.346, "holes": -0.757}}, "calculated_alignment": "staggered (type II)", "layers": [{"material": "BaGeO₃", "is_an_ordered_model_of_an_alloy": false, "strains_along_the_cell_vectors_in_the_plane_percent": [2.82, 2.82], "principal_strains_in_the_plane_percent": [2.82, 2.82], "strain_along_the_growth_percent": -1.4, "mean_bonds_A": {"Ge–O": 1.987}, "mean_B_O_B_angles_degrees": {"in the plane": 180.0, "across the plane": 180.0}, "electronic_permittivity_r2scan": 5.15, "share_of_exact_exchange": 0.194, "orbitals_of_the_edges_r2scan": {"valence": {"O 2p": 0.999}, "conduction": {"O 2s": 0.181, "O 2p": 0.272, "Ge 4s": 0.514, "Ba 6s": 0.026}}, "gap_eV": {"r²SCAN": 0.724, "HSE06": 1.725, "dielectric-dependent hybrid": 1.902, "that hybrid with spin–orbit coupling": 1.899}, "structure_before_relaxing_A": {"symbols": ["O", "O", "O", "O", "O", "O", "O", "O", "O", "O", "O", "O", "Ge", "Ge", "Ge", "Ge", "Ba", "Ba", "Ba", "Ba"], "cell": [[5.697, 0.0, 0.0], [0.0, 5.697, 0.0], [0.0, 0.0, 7.706543]], "positions": [[1.281825, 1.566675, -0.192667], [4.130325, 1.281825, 0.192667], [1.566675, 4.415175, -0.192667], [4.415175, 4.130325, 0.192667], [0.284844, 0.0, 1.926636], [2.563656, 2.8485, 1.926636], [1.566675, 1.281825, 4.045939], [4.415175, 1.566675, 3.660604], [1.281825, 4.130325, 4.045939], [4.130325, 4.415175, 3.660604], [-0.284844, 0.0, 5.779907], [3.133344, 2.8485, 5.779907], [0.0, 0.0, 0.0], [2.8485, 2.8485, 0.0], [0.0, 0.0, 3.853271], [2.8485, 2.8485, 3.853271], [2.8485, 0.0, 1.926636], [0.0, 2.8485, 1.926636], [2.8485, 0.0, 5.779907], [0.0, 2.8485, 5.779907]]}, "structure_after_relaxing_A": {"symbols": ["O", "O", "O", "O", "O", "O", "O", "O", "O", "O", "O", "O", "Ge", "Ge", "Ge", "Ge", "Ba", "Ba", "Ba", "Ba"], "cell": [[5.697, 0.0, 0.0], [0.0, 5.697, 0.0], [0.0, -3e-05, 7.726311]], "positions": [[1.295926, 1.295967, 7.726362], [4.144426, 1.552503, -5e-05], [1.552574, 4.144467, 7.726362], [4.401074, 4.401003, -5e-05], [-6.7e-05, -8e-06, 1.931578], [2.848567, 2.848492, 1.931578], [1.552574, 1.552488, 3.863105], [4.401074, 1.295982, 3.863206], [1.295926, 4.400988, 3.863105], [4.144426, 4.144482, 3.863206], [5.697067, -2.3e-05, 5.794734], [2.848433, 2.848477, 5.794734], [0.0, 0.0, -0.0], [2.8485, 2.8485, -0.0], [0.0, -1.5e-05, 3.863156], [2.8485, 2.848485, 3.863156], [2.848519, -8e-06, 1.931578], [-1.9e-05, 2.848492, 1.931578], [2.848481, -2.3e-05, 5.794734], [1.9e-05, 2.848477, 5.794734]]}}, {"material": "BiScO₃", "is_an_ordered_model_of_an_alloy": false, "strains_along_the_cell_vectors_in_the_plane_percent": [0.0, 0.0], "principal_strains_in_the_plane_percent": [0.0, 0.0], "strain_along_the_growth_percent": -0.16, "mean_bonds_A": {"Sc–O": 2.121}, "mean_B_O_B_angles_degrees": {"in the plane": 143.6, "across the plane": 142.8}, "electronic_permittivity_r2scan": 6.05, "share_of_exact_exchange": 0.165, "orbitals_of_the_edges_r2scan": {"valence": {"O 2p": 0.789, "Sc 4s": 0.006, "Sc 3d": 0.02, "Bi 6s": 0.156, "Bi 6p": 0.023}, "conduction": {"O 2s": 0.134, "O 2p": 0.118, "Sc 3s": 0.005, "Sc 4s": 0.014, "Sc 3d": 0.204, "Bi 6p": 0.523}}, "gap_eV": {"r²SCAN": 3.247, "HSE06": 3.88, "dielectric-dependent hybrid": 3.983, "that hybrid with spin–orbit coupling": 3.488}, "structure_before_relaxing_A": {"symbols": ["O", "O", "O", "O", "O", "O", "O", "O", "O", "O", "O", "O", "Sc", "Sc", "Sc", "Sc", "Bi", "Bi", "Bi", "Bi"], "cell": [[5.697, 0.0, 0.0], [0.0, 5.697, 0.0], [0.0, 0.0, 8.057]], "positions": [[1.281825, 1.566675, -0.201419], [4.130325, 1.281825, 0.201419], [1.566675, 4.415175, -0.201419], [4.415175, 4.130325, 0.201419], [0.284858, 0.0, 2.01425], [2.563642, 2.8485, 2.01425], [1.281825, 1.566675, 4.229919], [4.130325, 1.281825, 3.827081], [1.566675, 4.415175, 4.229919], [4.415175, 4.130325, 3.827081], [-0.284858, 0.0, 6.04275], [3.133358, 2.8485, 6.04275], [0.0, 0.0, 0.0], [2.8485, 2.8485, 0.0], [0.0, 0.0, 4.0285], [2.8485, 2.8485, 4.0285], [2.8485, 0.0, 2.01425], [0.0, 2.8485, 2.01425], [2.8485, 0.0, 6.04275], [0.0, 2.8485, 6.04275]]}, "structure_after_relaxing_A": {"symbols": ["O", "O", "O", "O", "O", "O", "O", "O", "O", "O", "O", "O", "Sc", "Sc", "Sc", "Sc", "Bi", "Bi", "Bi", "Bi"], "cell": [[5.697, 0.0, 0.0], [0.0, 5.697, 0.0], [0.0, 0.0, 8.04404]], "positions": [[1.068985, 1.7568, 7.595729], [3.917485, 1.0917, 0.448311], [1.779515, 4.6053, 7.595729], [4.628015, 3.9402, 0.448311], [0.65418, 0.176827, 2.01101], [2.19432, 3.025327, 2.01101], [1.068985, 1.7568, 4.470331], [3.917485, 1.0917, 3.573709], [1.779515, 4.6053, 4.470331], [4.628015, 3.9402, 3.573709], [5.04282, -0.176827, 6.03303], [3.50268, 2.671673, 6.03303], [0.0, -0.0, -0.0], [2.8485, 2.8485, -0.0], [0.0, -0.0, 4.02202], [2.8485, 2.8485, 4.02202], [2.891847, -0.20082, 2.01101], [-0.043347, 2.64768, 2.01101], [2.805153, 0.20082, 6.03303], [0.043347, 3.04932, 6.03303]]}}], "superlattice": {"thicknesses_A": {"BaGeO₃": 21.2, "BiScO₃": 26.1}, "atoms_held": [1, 3, 6, 8, 11, 14, 17, 20, 23, 26, 29, 31, 34, 36, 39, 42, 45, 48, 51, 53, 56, 59, 63, 66, 70, 73, 76, 79, 82, 85, 89, 92, 95, 98, 102, 105, 108, 111, 115, 118], "structure_before_relaxing_A": {"symbols": ["O", "O", "O", "O", "O", "O", "O", "O", "O", "O", "O", "O", "O", "O", "O", "O", "O", "O", "O", "O", "O", "O", "O", "O", "O", "O", "O", "O", "O", "O", "O", "O", "O", "Ge", "Ge", "Ge", "Ge", "Ge", "Ge", "Ge", "Ge", "Ge", "Ge", "Ge", "Ba", "Ba", "Ba", "Ba", "Ba", "Ba", "Ba", "Ba", "Ba", "Ba", "Ba", "O", "O", "O", "O", "O", "O", "O", "O", "O", "O", "O", "O", "O", "O", "O", "O", "O", "O", "O", "O", "O", "O", "O", "O", "O", "O", "O", "O", "O", "O", "O", "O", "O", "O", "O", "O", "O", "O", "O", "Sc", "Sc", "Sc", "Sc", "Sc", "Sc", "Sc", "Sc", "Sc", "Sc", "Sc", "Sc", "Sc", "Bi", "Bi", "Bi", "Bi", "Bi", "Bi", "Bi", "Bi", "Bi", "Bi", "Bi", "Bi", "Bi"], "cell": [[5.697, 0.0, 0.0], [0.0, 5.697, 0.0], [0.0, -8.2e-05, 47.390485]], "positions": [[1.295926, 1.295997, 5.1e-05], [1.295926, 1.295967, 7.726362], [1.295926, 1.295937, 15.452673], [4.144426, 1.552473, 7.726261], [4.144426, 1.552443, 15.452572], [1.552574, 4.144497, 5.1e-05], [1.552574, 4.144467, 7.726362], [1.552574, 4.144437, 15.452673], [4.401074, 4.400973, 7.726261], [4.401074, 4.400943, 15.452572], [5.696933, 5.696992, 1.931578], [5.696933, 5.696962, 9.657889], [5.696933, 5.696932, 17.3842], [2.848567, 2.848492, 1.931578], [2.848567, 2.848462, 9.657889], [2.848567, 2.848432, 17.3842], [1.552574, 1.552488, 3.863105], [1.552574, 1.552458, 11.589416], [1.552574, 1.552428, 19.315727], [4.401074, 1.295982, 3.863206], [4.401074, 1.295952, 11.589517], [4.401074, 1.295922, 19.315828], [1.295926, 4.400988, 3.863105], [1.295926, 4.400958, 11.589416], [1.295926, 4.400928, 19.315727], [4.144426, 4.144482, 3.863206], [4.144426, 4.144452, 11.589517], [4.144426, 4.144422, 19.315828], [6.7e-05, 5.696977, 5.794734], [6.7e-05, 5.696947, 13.521045], [2.848433, 2.848477, 5.794734], [2.848433, 2.848447, 13.521045], [2.848433, 2.848417, 21.247356], [0.0, 0.0, -0.0], [0.0, 5.69697, 7.726311], [0.0, 5.69694, 15.452622], [2.8485, 2.84847, 7.726311], [2.8485, 2.84844, 15.452622], [0.0, 5.696985, 3.863156], [0.0, 5.696955, 11.589467], [0.0, 5.696925, 19.315778], [2.8485, 2.848485, 3.863156], [2.8485, 2.848455, 11.589467], [2.8485, 2.848425, 19.315778], [2.848519, 5.696992, 1.931578], [2.848519, 5.696962, 9.657889], [2.848519, 5.696932, 17.3842], [5.696981, 2.848492, 1.931578], [5.696981, 2.848462, 9.657889], [5.696981, 2.848432, 17.3842], [2.848481, 5.696977, 5.794734], [2.848481, 5.696947, 13.521045], [1.9e-05, 2.848477, 5.794734], [1.9e-05, 2.848447, 13.521045], [1.9e-05, 2.848417, 21.247356], [1.068985, 1.756717, 22.810054], [1.068985, 1.756718, 30.854094], [1.068985, 1.756717, 38.898134], [3.917485, 1.091618, 23.706676], [3.917485, 1.091618, 31.750716], [3.917485, 1.091618, 39.794756], [3.917485, 1.0917, 0.448311], [1.779515, 4.605217, 22.810054], [1.779515, 4.605217, 30.854094], [1.779515, 4.605217, 38.898134], [4.628015, 3.940118, 23.706676], [4.628015, 3.940117, 31.750716], [4.628015, 3.940117, 39.794756], [4.628015, 3.9402, 0.448311], [0.65418, 0.176745, 25.269375], [0.65418, 0.176745, 33.313415], [0.65418, 0.176745, 41.357455], [2.19432, 3.025244, 25.269375], [2.19432, 3.025244, 33.313415], [2.19432, 3.025244, 41.357455], [1.068985, 1.756718, 27.728696], [1.068985, 1.756717, 35.772736], [1.068985, 1.756718, 43.816776], [3.917485, 1.091618, 26.832074], [3.917485, 1.091618, 34.876114], [3.917485, 1.091618, 42.920154], [1.779515, 4.605217, 27.728696], [1.779515, 4.605217, 35.772736], [1.779515, 4.605217, 43.816776], [4.628015, 3.940117, 26.832074], [4.628015, 3.940117, 34.876114], [4.628015, 3.940118, 42.920154], [5.04282, 5.52009, 21.247355], [5.04282, 5.520091, 29.291395], [5.04282, 5.520091, 37.335435], [5.04282, 5.520091, 45.379475], [3.50268, 2.67159, 29.291395], [3.50268, 2.67159, 37.335435], [3.50268, 2.67159, 45.379475], [0.0, 5.696918, 23.258365], [0.0, 5.696918, 31.302405], [0.0, 5.696918, 39.346445], [2.8485, 2.848417, 23.258365], [2.8485, 2.848418, 31.302405], [2.8485, 2.848417, 39.346445], [2.8485, 2.8485, 0.0], [0.0, 5.696918, 27.280385], [0.0, 5.696918, 35.324425], [0.0, 5.696918, 43.368465], [2.8485, 2.848417, 27.280385], [2.8485, 2.848418, 35.324425], [2.8485, 2.848418, 43.368465], [2.891847, 5.496098, 25.269375], [2.891847, 5.496098, 33.313415], [2.891847, 5.496098, 41.357455], [5.653653, 2.647597, 25.269375], [5.653653, 2.647598, 33.313415], [5.653653, 2.647598, 41.357455], [2.805153, 0.200738, 21.247355], [2.805153, 0.200738, 29.291395], [2.805153, 0.200738, 37.335435], [2.805153, 0.200738, 45.379475], [0.043347, 3.049238, 29.291395], [0.043347, 3.049238, 37.335435], [0.043347, 3.049238, 45.379475]]}, "structure_after_relaxing_A": {"symbols": ["O", "O", "O", "O", "O", "O", "O", "O", "O", "O", "O", "O", "O", "O", "O", "O", "O", "O", "O", "O", "O", "O", "O", "O", "O", "O", "O", "O", "O", "O", "O", "O", "O", "Ge", "Ge", "Ge", "Ge", "Ge", "Ge", "Ge", "Ge", "Ge", "Ge", "Ge", "Ba", "Ba", "Ba", "Ba", "Ba", "Ba", "Ba", "Ba", "Ba", "Ba", "Ba", "O", "O", "O", "O", "O", "O", "O", "O", "O", "O", "O", "O", "O", "O", "O", "O", "O", "O", "O", "O", "O", "O", "O", "O", "O", "O", "O", "O", "O", "O", "O", "O", "O", "O", "O", "O", "O", "O", "O", "Sc", "Sc", "Sc", "Sc", "Sc", "Sc", "Sc", "Sc", "Sc", "Sc", "Sc", "Sc", "Sc", "Bi", "Bi", "Bi", "Bi", "Bi", "Bi", "Bi", "Bi", "Bi", "Bi", "Bi", "Bi", "Bi"], "cell": [[5.697, 0.0, 0.0], [0.0, 5.697, 0.0], [0.0, -8.2e-05, 47.390485]], "positions": [[1.409328, 1.312526, -0.228135], [1.295926, 1.295967, 7.726362], [1.245389, 1.22998, 15.461568], [4.144426, 1.552473, 7.726261], [4.170351, 1.501628, 15.443705], [1.382601, 4.317655, -0.06126], [1.552574, 4.144467, 7.726362], [1.617556, 4.078645, 15.470011], [4.401074, 4.400973, 7.726261], [4.393147, 4.345268, 15.443604], [5.814967, 5.706979, 1.939632], [5.696933, 5.696962, 9.657889], [5.623245, 5.695907, 17.372729], [2.776331, 2.790846, 2.055057], [2.848567, 2.848462, 9.657889], [2.945957, 2.845309, 17.390366], [1.519194, 1.461105, 3.914518], [1.552574, 1.552458, 11.589416], [1.646919, 1.638566, 19.380425], [4.451756, 1.228072, 3.867411], [4.401074, 1.295952, 11.589517], [4.425053, 1.417042, 19.247365], [1.341101, 4.342523, 3.886192], [1.295926, 4.400958, 11.589416], [1.282567, 4.563014, 19.380058], [4.128083, 4.104911, 3.876844], [4.144426, 4.144452, 11.589517], [4.198423, 4.250015, 19.218742], [0.04062, 5.665181, 5.817988], [6.7e-05, 5.696947, 13.521045], [2.817737, 2.82206, 5.796697], [2.848433, 2.848447, 13.521045], [3.073847, 2.949793, 21.140881], [0.027045, -0.002322, -0.008743], [0.0, 5.69697, 7.726311], [-0.147635, 5.821882, 15.451606], [2.8485, 2.84847, 7.726311], [3.011708, 2.975447, 15.462603], [0.157124, 5.811412, 3.885606], [0.0, 5.696955, 11.589467], [-0.251736, 5.576322, 19.282261], [2.733331, 2.96084, 3.895661], [2.8485, 2.848455, 11.589467], [3.088638, 2.718731, 19.330828], [2.940543, 5.709534, 1.935034], [2.848519, 5.696962, 9.657889], [2.722519, 5.710138, 17.38203], [5.651073, 2.855984, 2.011031], [5.696981, 2.848462, 9.657889], [5.856027, 2.85216, 17.382127], [2.907814, 5.707229, 5.806878], [2.848481, 5.696947, 13.521045], [-0.0423, 2.859766, 5.812558], [1.9e-05, 2.848447, 13.521045], [0.044613, 2.881155, 21.251044], [1.405282, 1.44525, 22.915885], [1.068985, 1.756718, 30.854094], [1.078762, 1.759578, 38.894847], [4.142052, 1.23394, 23.740307], [3.917485, 1.091618, 31.750716], [3.997046, 1.165208, 39.817819], [4.485804, 1.398106, -0.075571], [1.682101, 4.481916, 22.949455], [1.779515, 4.605217, 30.854094], [1.790511, 4.61941, 38.898796], [4.579958, 3.983427, 23.729672], [4.628015, 3.940117, 31.750716], [4.64175, 3.938409, 39.767875], [4.446708, 4.271214, 0.001731], [0.630874, 0.127728, 25.334719], [0.65418, 0.176745, 33.313415], [0.60398, 0.179521, 41.337158], [2.226058, 3.086889, 25.286762], [2.19432, 3.025244, 33.313415], [2.187566, 3.035171, 41.317121], [1.044623, 1.763985, 27.736915], [1.068985, 1.756717, 35.772736], [1.225931, 1.593878, 43.896468], [3.909698, 1.095221, 26.838044], [3.917485, 1.091618, 34.876114], [3.934042, 1.075798, 42.997822], [1.777804, 4.616143, 27.723339], [1.779515, 4.605217, 35.772736], [1.825222, 4.646055, 43.47969], [4.589165, 3.94588, 26.834433], [4.628015, 3.940117, 34.876114], [4.597624, 3.918062, 42.922208], [5.675628, 5.76505, 21.136095], [5.029843, 5.513305, 29.305555], [5.04282, 5.520091, 37.335435], [5.757549, 5.425439, 45.44233], [3.49791, 2.676267, 29.299442], [3.50268, 2.67159, 37.335435], [3.249909, 2.852221, 45.355933], [-0.005675, 5.673632, 23.378408], [0.0, 5.696918, 31.302405], [-0.023716, 5.711131, 39.32981], [2.85888, 2.799618, 23.256066], [2.8485, 2.848418, 31.302405], [2.850138, 2.836832, 39.328171], [2.781008, 2.872945, -0.006573], [-0.030648, 5.706134, 27.302351], [0.0, 5.696918, 35.324425], [-0.067638, 5.646098, 43.299316], [2.823057, 2.837165, 27.285335], [2.8485, 2.848418, 35.324425], [2.810451, 2.822528, 43.32946], [2.838413, 5.447965, 25.239089], [2.891847, 5.496098, 33.313415], [2.783661, 5.41923, 41.422104], [5.587491, 2.666659, 25.301525], [5.653653, 2.647598, 33.313415], [5.582824, 2.632069, 41.279128], [2.262591, 0.034298, 21.228243], [2.794041, 0.197432, 29.286883], [2.805153, 0.200738, 37.335435], [2.340339, 0.23582, 45.20807], [0.03037, 3.050111, 29.308036], [0.043347, 3.049238, 37.335435], [-0.296826, 3.022951, 45.715598]]}}, "run_times": ["r²SCAN relaxation of a strained layer in the DFT code, 4 runs (20 atoms): 30 to 54 s each on 16 vCPUs (AMD EPYC, Intel Xeon).", "r²SCAN bands and permittivity of a strained layer in the DFT code, 2 runs (20 atoms): 54 to 56 s each on 16 vCPUs (AMD EPYC).", "r²SCAN, HSE06, dielectric-dependent hybrid and spin–orbit levels of a strained layer in the DFT code, 2 runs (20 atoms): 314 to 326 s each on 16 vCPUs (Intel Xeon).", "r²SCAN relaxation of the superlattice (120 atoms): 339 s on 16 vCPUs (AMD EPYC)."]}